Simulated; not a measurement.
{"formula": "(NH4)2C8O4F4", "space_group": "C2/m", "property": "Bader charges", "method": {"name": "r²SCAN+rVV10, with Bader's analysis of the density", "program": "our DFT code", "known_error": "In our tests on over 100 crystals, our DFT code's and VASP's mean charges of an element differed by 0.01 e in the median, and by about 0.3 e at most, in perchlorates, where our DFT code's match a calculation with all the electrons."}, "notes": ["Sites are numbered by element in the order of the structure's list, and are given only where an element's atoms differ by 0.05 e or more.", "A Bader charge is not an oxidation state: in a salt it's usually smaller, and in an alloy it also counts how the atoms share the space.", "Our own script averages the atoms' charges, and gives any maximum of the density on a bond between two like atoms of a non-metal or metalloid to those atoms.", "The remaining notes are on the crystal's structure and ground state.", "In a crystal of molecules, the gap in r²SCAN+rVV10 was typically 35 to 45% narrower than by G₀W₀ in our tests."], "values": {"mean_charges_e": {"C": 0.76, "H": 0.51, "O": -1.27, "N": -1.19, "F": -0.67}, "charges_of_unlike_sites_e": {"C1": 0.05, "C2": 1.81, "C3": 0.59}, "mean_basin_volumes_Å3": {"C": 7.3, "H": 2.4, "O": 15.5, "N": 14.4, "F": 14.8}}, "structure": {"cell": {"a": 6.636, "b": 19.613, "c": 3.515, "beta": 92.63}, "sites": [["C", "4g", 0, 0.0726, 0], ["C", "4g", 0, 0.1495, 0], ["C", "8j", 0.1688, 0.0353, 0.1248], ["H", "8j", 0.0742, 0.2619, 0.6949], ["H", "8j", 0.1057, 0.3228, 0.3688], ["O", "8j", 0.1568, 0.1789, 0.8998], ["N", "4h", 0, 0.2939, 0.5], ["F", "8j", 0.1653, 0.433, 0.7374]], "relaxed_in": "r²SCAN+rVV10", "starting_structure": "a measured one from the Crystallography Open Database"}, "ground_state": {"method": "r²SCAN+rVV10", "program": "our DFT code", "energy_above_hull_meV_per_atom": 203, "magnetic_order": "none"}, "notes_on_the_results": {"notes": ["The remaining notes are on the crystal's structure and ground state.", "Its volume ends 6% smaller than in the measured structure from which it began. The calculation leaves out thermal and zero-point expansion."]}, "run_times": {"this_property": ["Our DFT code, r²SCAN+rVV10 single point with Bader charges (26 atoms, 168 k-points): 14 s on 16 vCPUs (AMD EPYC)."]}}